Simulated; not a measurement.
{"material": "amorphous SiO₂/largely crystalline HfO₂ with an oxide layer of Ca, at 3.6×10¹⁴ cations/cm²", "family": "thinner and thicker dipole layers between amorphous silica and largely crystalline hafnia", "design": {"dopant": "Ca", "codopant": null, "share": 50, "cations": 4}, "added_cations_1e14_per_cm2": {"Ca": 3.63}, "method": "Learned potentials made this structure. NEP89 quenched the two films, and PET-MAD relaxed them, and then, with every mass set to 25 u, melted the middle of the stack at 5000 K, held it at 3200 K for 4.5 ps, cooled it to 1400 K in 9 ps and then to 100 K, and relaxed it. r²SCAN at 500 eV (PAW, Γ point, dipole correction) then relaxed it for up to 12 steps, towards 0.12 eV/Å. Atoms tagged 0 stayed where the potentials put them, and those tagged 2 moved as one body. The undoped stacks' and crystalline oxides' values were calculated beforehand in the DFT code, with the same PAW files. A threshold shift is the vacuum step of a blank, which is the same stack with a layer of HfO₂, less this stack's. The blank's layer has as many cations as this one. What HSE06 adds to the blank is taken from a blank with eight. No cell was tested for whether bonds still join the silica to the hafnia.", "check_against_measurements": "At this dose the method failed its check. With La, Al and Y, mean shifts from the blank were 0.165 V off, where predicting no shift gives 0.166, though the three came out in the measured order. From the stack with no layer, which wasn't the check's zero, they were 0.05 V off. The measured values were interpolated or scaled from other doses, and the other elements and quantities are unchecked at this one. No measured shift was compared for Ca.", "limits": "There is no silicon channel, gate metal or fixed charge, and the layer was put at the interface by hand. The potentials have no explicit long-range electrostatics. PET-MAD's energies favour large dipoles more than r²SCAN's do, so it probably exaggerates differences between layers. The slab's free faces can set its gap. The melt's height is fixed by an assumed volume for each oxide, which the added thickness mostly repeats.", "note": "This is one small glass. Its step scatters from glass to glass by 0.6 to 1.2 V, depending on the layer, so only the mean of many is a prediction. A state's shares are as the DFT code divides it among the atoms, and another division would give other shares.", "zero_of_the_shifts": "The blank only adds HfO₂ to HfO₂, which should shift nothing, yet its vacuum step lies 0.21 ± 0.05 V from that of the stack with no layer, for an unknown cause. So the zero of these shifts is unsure by about that much, and those from the blank were mostly more negative than the measured ones.", "threshold_shift_of_all_cells_V": {"mean": -0.455, "standard_error": 0.08, "cells": 128, "mean_from_the_stack_with_no_layer": -0.241}, "r2SCAN": {"vacuum_step_hafnia_less_silica_eV": 0.165, "slab_gap_eV": 3.903, "highest_filled_state_shares": {"Si": 0.0, "O": 0.95, "Hf": 0.04, "Ca": 0.0}, "lowest_empty_state_shares": {"Si": 0.23, "O": 0.69, "Hf": 0.03, "Ca": 0.05}, "threshold_shift_V": -1.751, "largest_force_left_eV_per_angstrom": 0.1, "dopants": {"Ca": {"effective_coordination_number": 4.78, "oxygen_bond_angstrom": 2.319, "share_of_its_oxygens_on_Si": 0.38, "share_of_its_oxygens_on_Hf": 0.75}}, "Si_O_Si_bridges": 45, "oxygens_on_one_Si": 6, "O_O_bonds": 0}, "structure_from_the_learned_potentials": {"cell_angstrom": [10.5, 10.5, 28.0], "elements": "Si Si Si Si O Si O O O O O O O O Si O Si O O O O Si Si O Si O Si Si O Si O Si O O Si O O Si Si O Si O O O Si O Si O O O O O O O O Si O O O Si O O O O O O Si O O O Si O O O O Hf Hf Hf O O Hf O Hf O Hf O O Hf O O Hf Hf O O Hf Hf O O Hf Hf O O O O Hf O O Hf O Hf O O Hf O O O O O O O Hf O O O O Hf Hf O O O O O Hf Hf O O O O O O O O Hf Hf O Ca Ca Ca O Ca O O", "tags": "10110101010010101001100110010000001010010001110011011111001011010101111012222222211112211112212111111122111221212121221211121121221112221212222211111111", "positions_angstrom": [[5.243, 9.823, 11.945], [0.029, 0.477, 6.47], [3.835, 1.812, 11.934], [1.37, 0.981, 10.109], [0.359, 4.674, 5.831], [8.95, 1.568, 10.618], [9.82, 3.483, 7.853], [8.331, 1.327, 12.097], [0.684, 6.24, 8.041], [6.784, 9.512, 12.198], [0.181, 1.954, 5.819], [3.672, 9.9, 8.123], [10.014, 7.584, 10.507], [10.15, 7.222, 5.842], [4.348, 3.909, 9.772], [7.643, 7.976, 5.92], [10.28, 6.273, 9.457], [6.54, 6.491, 7.718], [8.519, 3.264, 5.55], [4.944, 10.194, 10.393], [1.35, 8.444, 12.313], [5.299, 6.483, 8.73], [2.772, 0.63, 7.521], [3.443, 2.585, 13.277], [8.079, 10.328, 12.859], [7.267, 3.893, 7.772], [9.726, 9.904, 8.991], [1.958, 5.098, 11.318], [4.418, 3.445, 8.222], [9.18, 8.419, 6.347], [9.658, 9.838, 5.671], [4.358, 3.107, 6.651], [4.987, 6.878, 5.639], [2.139, 1.494, 8.749], [8.981, 7.232, 14.772], [1.559, 10.446, 6.679], [4.144, 4.902, 14.988], [0.732, 6.16, 6.411], [6.57, 6.749, 6.13], [5.257, 7.962, 9.335], [3.713, 6.039, 6.302], [9.44, 8.628, 7.966], [3.912, 6.239, 7.906], [4.698, 2.705, 10.843], [4.174, 9.153, 9.435], [2.854, 6.425, 11.673], [8.556, 4.02, 8.727], [9.779, 0.637, 7.915], [4.867, 0.734, 12.667], [9.832, 7.01, 13.282], [2.232, 6.563, 5.909], [0.08, 1.834, 10.628], [5.311, 5.259, 9.834], [9.402, 9.437, 12.433], [8.363, 2.974, 9.989], [10.253, 8.099, 12.11], [7.074, 5.351, 5.479], [8.817, 5.601, 9.05], [9.503, 5.052, 17.161], [9.993, 3.36, 6.242], [0.56, 5.329, 10.519], [2.534, 1.058, 11.26], [3.708, 4.437, 5.954], [0.682, 10.009, 9.758], [3.584, 1.677, 6.562], [9.912, 7.819, 16.008], [7.146, 3.866, 6.148], [2.844, 4.265, 10.251], [2.867, 8.561, 10.174], [8.604, 0.086, 9.951], [2.794, 8.032, 11.696], [5.812, 2.971, 5.918], [0.653, 2.62, 18.21], [0.727, 6.634, 22.468], [7.731, 6.634, 22.461], [4.23, 0.015, 20.99], [5.979, 2.68, 22.091], [7.73, 0.017, 20.992], [5.98, 4.15, 20.698], [9.482, 6.679, 20.505], [9.479, 2.68, 22.097], [5.703, 0.396, 16.716], [2.567, 3.879, 14.469], [7.924, 3.23, 14.911], [0.781, 9.405, 17.143], [5.981, 6.678, 20.505], [9.48, 4.151, 20.706], [4.297, 4.337, 17.112], [5.584, 8.168, 16.588], [4.282, 5.549, 18.8], [4.189, 9.454, 17.28], [7.73, 5.265, 20.988], [7.726, 3.828, 22.518], [0.582, 7.974, 18.498], [0.73, 5.267, 20.993], [7.684, 4.226, 16.551], [8.009, 2.685, 17.917], [7.844, 7.945, 18.1], [0.874, 4.302, 17.161], [2.516, 1.624, 18.297], [2.487, 5.524, 16.98], [6.069, 5.571, 16.808], [2.476, 1.431, 20.508], [2.479, 9.403, 20.707], [9.419, 1.321, 18.389], [0.795, 0.161, 18.858], [2.69, 3.038, 16.467], [0.728, 0.018, 20.993], [5.982, 1.428, 20.508], [6.067, 6.957, 18.353], [2.476, 6.682, 20.51], [5.859, 3.047, 16.676], [4.23, 5.266, 20.989], [4.201, 2.79, 18.538], [4.231, 6.632, 22.463], [4.229, 0.29, 18.855], [9.479, 9.402, 20.702], [4.23, 3.825, 22.516], [7.664, 5.547, 18.91], [5.98, 9.4, 20.701], [6.011, 1.644, 18.269], [7.661, 0.338, 18.862], [0.81, 5.506, 18.898], [0.729, 1.385, 22.468], [0.66, 4.099, 15.167], [9.377, 6.697, 18.386], [2.48, 2.679, 22.093], [9.68, 0.113, 16.826], [7.728, 9.076, 22.518], [0.726, 9.077, 22.519], [7.671, 8.116, 14.542], [1.559, 4.448, 12.724], [2.492, 6.924, 18.42], [2.478, 7.93, 22.095], [4.23, 9.074, 22.517], [0.73, 3.828, 22.521], [8.328, 5.744, 14.991], [7.73, 1.385, 22.467], [2.534, 8.267, 16.832], [4.229, 1.383, 22.462], [2.48, 4.152, 20.704], [9.479, 1.431, 20.511], [5.98, 7.928, 22.091], [9.479, 7.929, 22.091], [7.732, 0.253, 14.339], [6.206, 1.788, 14.745], [9.532, 4.279, 13.713], [5.879, 6.745, 14.878], [2.458, 0.227, 16.86], [7.645, 9.518, 16.343], [4.257, 8.079, 18.761], [4.17, 8.636, 12.424]]}, "structure_after_r2SCAN": {"cell_angstrom": [10.5, 10.5, 28.0], "elements": "Si Si Si Si O Si O O O O O O O O Si O Si O O O O Si Si O Si O Si Si O Si O Si O O Si O O Si Si O Si O O O Si O Si O O O O O O O O Si O O O Si O O O O O O Si O O O Si O O O O Hf Hf Hf O O Hf O Hf O Hf O O Hf O O Hf Hf O O Hf Hf O O Hf Hf O O O O Hf O O Hf O Hf O O Hf O O O O O O O Hf O O O O Hf Hf O O O O O Hf Hf O O O O O O O O Hf Hf O Ca Ca Ca O Ca O O", "tags": "10110101010010101001100110010000001010010001110011011111001011010101111012222222211112211112212111111122111221212121221211121121221112221212222211111111", "positions_angstrom": [[5.219, 9.832, 11.9], [0.029, 0.477, 6.47], [3.805, 1.825, 11.925], [1.352, 0.995, 10.104], [0.359, 4.674, 5.831], [8.922, 1.567, 10.585], [9.82, 3.483, 7.853], [8.273, 1.327, 12.03], [0.684, 6.24, 8.041], [6.766, 9.524, 12.077], [0.181, 1.954, 5.819], [3.672, 9.9, 8.123], [9.992, 7.676, 10.402], [10.15, 7.222, 5.842], [4.328, 3.936, 9.754], [7.643, 7.976, 5.92], [10.257, 6.323, 9.425], [6.54, 6.491, 7.718], [8.519, 3.264, 5.55], [4.879, 10.203, 10.362], [1.335, 8.498, 12.237], [5.299, 6.483, 8.73], [2.772, 0.63, 7.521], [3.483, 2.595, 13.273], [8.035, 10.326, 12.803], [7.267, 3.893, 7.772], [9.726, 9.904, 8.991], [1.932, 5.107, 11.241], [4.418, 3.445, 8.222], [9.18, 8.419, 6.347], [9.658, 9.838, 5.671], [4.358, 3.107, 6.651], [4.987, 6.878, 5.639], [2.139, 1.494, 8.749], [8.941, 7.326, 14.561], [1.559, 10.446, 6.679], [4.136, 5.008, 14.735], [0.732, 6.16, 6.411], [6.57, 6.749, 6.13], [5.272, 7.967, 9.324], [3.713, 6.039, 6.302], [9.44, 8.628, 7.966], [3.912, 6.239, 7.906], [4.637, 2.74, 10.83], [4.157, 9.127, 9.419], [2.812, 6.413, 11.711], [8.556, 4.02, 8.727], [9.779, 0.637, 7.915], [4.849, 0.737, 12.616], [9.808, 7.027, 13.099], [2.232, 6.563, 5.909], [0.049, 1.841, 10.589], [5.324, 5.262, 9.832], [9.404, 9.504, 12.36], [8.343, 2.983, 9.973], [10.241, 8.167, 12.01], [7.074, 5.351, 5.479], [8.817, 5.601, 9.05], [9.478, 5.168, 16.899], [9.993, 3.36, 6.242], [0.521, 5.41, 10.505], [2.497, 1.073, 11.266], [3.708, 4.437, 5.954], [0.685, 10.02, 9.748], [3.584, 1.677, 6.562], [9.889, 7.906, 15.764], [7.146, 3.866, 6.148], [2.814, 4.356, 10.115], [2.86, 8.483, 10.123], [8.58, 0.087, 9.906], [2.772, 8.022, 11.67], [5.812, 2.971, 5.918], [0.615, 2.706, 17.939], [0.699, 6.742, 22.165], [7.702, 6.741, 22.158], [4.202, 0.122, 20.687], [5.951, 2.787, 21.788], [7.701, 0.124, 20.689], [5.951, 4.258, 20.395], [9.454, 6.786, 20.202], [9.45, 2.786, 21.794], [5.645, 0.524, 16.433], [2.545, 3.967, 14.341], [7.873, 3.363, 14.682], [0.761, 9.52, 16.847], [5.952, 6.785, 20.202], [9.452, 4.258, 20.404], [4.279, 4.447, 16.885], [5.566, 8.285, 16.29], [4.249, 5.673, 18.518], [4.151, 9.561, 16.973], [7.702, 5.372, 20.685], [7.697, 3.934, 22.215], [0.563, 8.086, 18.205], [0.702, 5.374, 20.69], [7.639, 4.36, 16.334], [8.007, 2.784, 17.636], [7.813, 8.055, 17.844], [0.822, 4.404, 16.94], [2.492, 1.715, 18.016], [2.452, 5.608, 16.69], [6.013, 5.693, 16.54], [2.448, 1.538, 20.205], [2.45, 9.51, 20.404], [9.398, 1.413, 18.092], [0.776, 0.254, 18.554], [2.662, 3.12, 16.246], [0.699, 0.124, 20.691], [5.953, 1.535, 20.205], [6.035, 7.079, 18.074], [2.448, 6.789, 20.207], [5.844, 3.172, 16.456], [4.201, 5.373, 20.686], [4.167, 2.902, 18.285], [4.203, 6.739, 22.16], [4.193, 0.394, 18.552], [9.45, 9.509, 20.399], [4.202, 3.932, 22.213], [7.625, 5.644, 18.592], [5.952, 9.507, 20.398], [5.981, 1.741, 18.003], [7.628, 0.428, 18.542], [0.78, 5.632, 18.609], [0.701, 1.492, 22.166], [0.619, 4.226, 14.952], [9.357, 6.82, 18.104], [2.451, 2.786, 21.791], [9.665, 0.22, 16.518], [7.7, 9.183, 22.215], [0.698, 9.184, 22.216], [7.68, 8.254, 14.262], [1.525, 4.309, 12.545], [2.458, 7.038, 18.119], [2.45, 8.037, 21.792], [4.202, 9.181, 22.214], [0.701, 3.935, 22.218], [8.238, 5.873, 14.785], [7.701, 1.492, 22.164], [2.506, 8.359, 16.52], [4.2, 1.49, 22.16], [2.451, 4.259, 20.402], [9.451, 1.538, 20.208], [5.952, 8.035, 21.788], [9.45, 8.036, 21.788], [7.645, 0.354, 14.231], [6.146, 1.939, 14.54], [9.49, 4.377, 13.532], [5.858, 6.84, 14.612], [2.428, 0.337, 16.55], [7.594, 9.638, 16.157], [4.22, 8.198, 18.457], [4.146, 8.642, 12.386]]}, "run_times": ["melt and quench of 2 cells with the learned potential PET-MAD, 64 runs (152 atoms): 1,801 to 5,402 s each on 4 vCPUs (AMD EPYC, Intel Xeon).", "r²SCAN relaxation, 128 runs (152 atoms): 85 to 883 s each on 16 vCPUs (AMD EPYC, Intel Xeon).", "HSE06 single point, 4 runs (152 atoms): 352 to 643 s each on 16 vCPUs (AMD EPYC, Intel Xeon)."]}